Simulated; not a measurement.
{"formula": "Rh4Zn3Ga", "space_group": "P4/mmm", "property": "orbital make-up of the electronic states", "method": {"name": "r²SCAN, with Löwdin's projections of the states", "program": "our DFT code", "known_error": "In our tests on 61 crystals, our DFT code and VASP agreed within 0.05 eV on a centre and 1 point on a share nine times in ten, but another choice of orbitals often changes a share by 10 to 60% of itself, and typically moves a centre by 0.1 eV, or by 0.3 for an early metal's d and 0.7 for a metal's p."}, "notes": ["Our DFT code projects the states on free atoms' orbitals, made orthogonal by Löwdin's method, and our own script averages over energy, so counts and shares are approximate.", "A shell's centre is the mean energy of the middle 80% of its filled states, over all its element's atoms, and its marks are the means around their 10% and 90% points. Its count includes its share of the bonds, so a formally empty shell has one too.", "In our tests against measurement (in arXiv:1505.05245 and arXiv:2007.11150), r²SCAN put the d states of Zn and Cd 1.6 to 3.2 eV too high.", "Energies are from the Fermi level, and states are counted down to −12 eV, or −17 for Zn 3d, Ga 4s and Ga 4p. A shell may have gaps between its marks, so its centre is a mean and needn't be a level. Weight in a distant band can pull a mark far out, and the centre too.", "Densities of states are of both spins, and are converged to about 5%, except beside narrow peaks and in dips. Those at the Fermi level are averaged over about 0.1 eV, so beside a steep edge they take in its tail.", "The rest of the states lies in shells that aren't named, such as most elements' outer s, or in no orbital, as between the atoms. Most metals' empty p shells aren't projected on, so their neighbours' counts and shares take in part of that weight."], "values": {"filled_shells": {"Rh 4d": {"electrons_per_atom": 8.6, "centre_eV": -2.12, "lower_mark_eV": -4.8, "upper_mark_eV": -0.6}, "Zn 3d": {"electrons_per_atom": 10.0, "centre_eV": -6.82, "lower_mark_eV": -7.2, "upper_mark_eV": -5.8}, "Ga 4s": {"electrons_per_atom": 1.2, "centre_eV": -7.2, "lower_mark_eV": -9.0, "upper_mark_eV": -3.1}, "Ga 4p": {"electrons_per_atom": 2.4, "centre_eV": -3.88, "lower_mark_eV": -6.9, "upper_mark_eV": -1.1}}, "states_at_the_fermi_level_per_eV_per_atom": 0.36, "mean_states_per_eV_per_atom_in_ranges_from_the_fermi_level": {"−1.5 to 0 eV": 1.19, "−0.3 to 0 eV": 0.42, "0 to 0.3 eV": 0.34, "0 to 1.5 eV": 0.22}, "shares_at_the_fermi_level_percent": {"Rh 4d": 74, "Ga 4p": 6, "Zn 3d": 2, "Ga 4s": 1, "the rest": 17}, "states_at_the_fermi_level_per_eV_per_atom_of_its_element": {"Rh 4d": 0.53, "Zn 3d": 0.018, "Ga 4s": 0.04, "Ga 4p": 0.17}}, "structure": {"cell": {"a": 4.224, "c": 5.968}, "sites": [["Rh", "4i", 0, 0.5, 0.2524], ["Zn", "1a", 0, 0, 0], ["Zn", "1b", 0, 0, 0.5], ["Zn", "1c", 0.5, 0.5, 0], ["Ga", "1d", 0.5, 0.5, 0.5]], "relaxed_in": "r²SCAN", "starting_structure": "a calculated one from the Open Quantum Materials Database"}, "ground_state": {"method": "r²SCAN", "program": "our DFT code", "energy_above_hull_meV_per_atom": 0, "magnetic_order": "none"}, "notes_on_the_results": {"notes": ["Within 1.5 eV of the Fermi level the density of states, per eV and atom and averaged over about 0.1 eV, is highest (1.77) at −0.75 eV. It stays above half of that from −2.12 to −0.38 eV, which reaches beyond those 1.5 eV. Within 1.5 eV of the Fermi level it is lowest (0.13) at +0.85 eV."]}, "run_times": {"this_property": ["Our DFT code, r²SCAN single point with density of states (8 atoms, 486 k-points, 2,816-point k-mesh for the density of states): 14 s on 16 vCPUs (AMD EPYC)."]}}